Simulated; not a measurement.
{"formula": "Ac3I2O10", "space_group": "I4/mmm", "property": "relaxed structure and formation energy", "method": {"name": "r²SCAN", "program": "our DFT code", "known_error": "On oxides and halides in our tests, it missed measured formation enthalpies by 0.07 eV per atom and volumes by 1% on average."}, "notes": ["A learned potential took the relaxation's first steps, and DFT finished it. No distortion of lower symmetry was looked for, except any that an order of spins or orbitals brings, so the crystal may be unstable against one.", "The values with spin–orbit coupling rest on a further run, with no atom moved and the spins started along c. All the others leave it out. In our tests on six compounds, our DFT code and VASP differed by 0.01 eV per atom on average in the coupling's effect on the formation energy.", "The hull is built from a list of measured and predicted phases of these elements, in the same method. Most of those were relaxed by a learned potential and then loosely by DFT, which in a few left the potential's cell as it was.", "The states at the Fermi level are averaged over about 0.1 eV.", "A label such as Ac1 counts that element's sites, in the structure's order.", "The formation energy is relative to fcc Ac, solid I₂ and O₂ molecules.", "Actinium has no stable isotope, so this crystal is radioactive.", "Without a U, r²SCAN can turn an insulating oxide or halide with moments into a metal.", "r²SCAN can give a metal moments that are too large, or that the real one lacks, and can choose the wrong order."], "caution": "Some of these results are doubtful; see the notes after them.", "values": {"formation_energy_eV_per_atom": -2.149, "energy_above_hull_meV_per_atom": 0, "cohesive_energy_eV_per_atom": 4.92, "band_gap_eV": 0.0, "states_at_fermi_level_per_eV_per_atom": 0.12, "unenhanced_sommerfeld_coefficient_mJ_per_K2_per_mol_of_atoms": 0.29, "density_g_per_cm3": 7.94, "volume_Å3_per_atom": 15.27, "magnetic_order": "ferromagnetic", "kind_of_order_is_decided_in_this_method": false, "net_moment_μB_per_formula_unit": 0.83, "formation_energy_with_spin_orbit_eV_per_atom": -2.133, "band_gap_with_spin_orbit_eV": 0.0, "states_at_fermi_level_with_spin_orbit_per_eV_per_atom": 0.12, "dimensions_of_bonding": 3, "is_polar": false, "nearest_neighbours_Å": {"I–O": 1.87, "Ac–O": 2.67}, "neighbours": {"Ac1": "8 O at 2.67 Å [AcO₈ cube]", "Ac2": "12 O (8 at 2.74 and 4 at 2.87 Å) [AcO₁₂ cuboctahedron]", "I": "5 O (1 at 1.87 and 4 at 1.96 Å) and 1 I at 3.01 Å", "O1": "1 I at 1.87 Å and 4 Ac at 2.87 Å", "O2": "1 I at 1.96 Å and 3 Ac (1 at 2.67 and 2 at 2.74 Å)"}, "lowest_mixture_of_other_formulas": [{"formula": "AcIO4", "space_group": "P2_1/c", "share_of_atoms": 0.6, "formation_energy_eV_per_atom": -1.827, "structure_is_from": "Alexandria"}, {"formula": "Ac3IO8", "space_group": "P6_3mc", "share_of_atoms": 0.4, "formation_energy_eV_per_atom": -2.528, "structure_is_from": "Alexandria"}], "energy_above_that_mixture_meV_per_atom": -42}, "structure": {"cell": {"a": 5.729, "c": 13.961}, "sites": [["Ac", "2a", 0, 0, 0], ["Ac", "4d", 0, 0.5, 0.25], ["I", "4e", 0, 0, 0.3923], ["O", "4e", 0, 0, 0.2584], ["O", "16m", 0.2409, 0.2409, 0.3817]], "relaxed_in": "r²SCAN", "before_relaxation": {"source": "a guess, made by putting other elements into another crystal's structure, and relaxing or resizing it with learned potentials", "space_group": "C2/m", "cell": {"a": 8.071, "b": 8.072, "c": 7.967, "beta": 118.96}, "sites": [["Ac", "2a", 0, 0, 0], ["Ac", "4h", 0, 0.2504, 0.5], ["I", "4i", 0.3879, 0, 0.7863], ["O", "4i", 0.1245, 0, 0.7505], ["O", "4i", 0.2676, 0, 0.5185], ["O", "4i", 0.3748, 0, 0.229], ["O", "8j", 0.1238, 0.2544, 0.2389]]}}, "notes_on_the_results": {"notes": ["The crystal's relaxation began in space group C2/m with 15 atoms in the primitive cell, and ended within 0.03 Å of the higher symmetry of space group I4/mmm.", "Through its 8 O, Ac1 shares edges with 8 Ac, and corners with 8 I. Through its 12 O, Ac2 shares faces with 4 Ac and 4 I, edges with 4 Ac, and corners with 4 Ac. Through its 5 O, I shares faces with 4 Ac, and corners with 4 Ac.", "No other structure of this formula was found to lie lower.", "The magnetic order is undecided, since no order with opposed spins was tried.", "It has no gap, as the valence and conduction bands overlap, by at least 0.24 eV.", "With spin–orbit coupling it has no gap, as the valence and conduction bands, of both spins together, overlap by at least 0.23 eV. Without it there is none, as they overlap by at least 0.24 eV. The two overlaps come from different k-points, so a change in them needn't all be the coupling's."]}, "run_times": {"relaxation_and_ground_state": ["The learned potential PET-MAD, first guess at the structure, which DFT may not use (15 atoms): 11 s on 4 vCPUs (Intel Xeon).", "Our DFT code, r²SCAN single point, 4 runs (15 atoms): from 19 s to 71 s (both of those: 75 k-points, spin-polarised, light settings) on 4 vCPUs, summing to 2.4 min.", "Our DFT code, r²SCAN relaxation, 5 runs (15 atoms): from 40 s (384 k-points, 2 steps) to 2.5 min (175 k-points, spin-polarised, 9 steps) on 16 vCPUs (AMD EPYC), summing to 8.4 min.", "Our DFT code, r²SCAN single point with band energies, 3 runs (15 atoms, 384 k-points, spin-polarised): from 62 s (bands at 15 k-points) to 2.2 min (bands at 20 k-points) on 16 vCPUs, summing to 4.7 min.", "Our DFT code, r²SCAN single point with density of states (15 atoms, 75 k-points, 600-point k-mesh for the density of states, spin-polarised): 31 s on 16 vCPUs (AMD EPYC).", "Our DFT code, r²SCAN+SOC single point with density of states (15 atoms, 75 k-points, 600-point k-mesh for the density of states): 3.6 min on 16 vCPUs (AMD EPYC).", "Our DFT code, r²SCAN+SOC single point with band energies (15 atoms, 75 k-points, bands at 18 k-points): 87 s on 16 vCPUs (AMD EPYC).", "Together these used 5.1 vCPU-hours."]}}